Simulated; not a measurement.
{"formula": "BiInTeS2", "space_group": "P2_1/m", "property": "point defect", "of": {"defect": "Mg on In's site"}, "method": {"name": "r²SCAN+rVV10 supercell at one k-point, searched from several starting structures in PBEsol, corrected for its size, and set against HSE06's band edges", "program": "VASP 6.6.1, with our DFT code for the band edges and the permittivity, and pydefect 0.10.1 for the correction", "known_error": "Twenty-four acceptors' levels were 0.26 eV from measured ones on average, and mostly too deep, and localised holes were up to 0.8 eV too deep; formation energies were 0.5 eV off for Schottky and Frenkel pairs, nearly all in halides, and a like calculation of neutral oxygen vacancies was 0.8 eV off."}, "notes": ["Charges from +1 to −1 were calculated, in a supercell of 50 atoms whose images lie 11.0 Å apart. There, at one mean-value k-point, away from Γ, VASP relaxed nine defect structures with PBEsol, and then, with r²SCAN+rVV10, the best at each charge that the defect held. A relaxation stops, often at its first step in the second functional, once it is predicted to gain under 4 meV more in the first or 8 meV in the second, and that gain is counted. One that runs out of steps may have up to 50 meV left. The size correction (after Kumagai and Oba) uses a static permittivity of 20 to 109 by axis.", "The remaining notes are on the crystal's structure and ground state.", "With spin–orbit coupling a gap in r²SCAN+rVV10 is usually too narrow, so it needn't be nearer the real one than the gap without."], "caution": "Some of these results are doubtful; see the notes after them.", "values": {"host_band_gap_eV": 1.61, "stable_charges": [1, 0, -1], "transition_levels": [{"charges": "+1/0", "above_valence_band_eV": 0.12, "below_conduction_band_eV": 1.49}, {"charges": "0/-1", "above_valence_band_eV": 0.23, "below_conduction_band_eV": 1.38}], "formation_energy_with_fermi_level_at_valence_band_top_eV": {"+1": 1.08, "0": 1.2, "-1": 1.43}, "formation_energy_with_fermi_level_in_mid_gap_eV": 0.62, "growth_for_these_energies": {"favours_the_defect": "most", "chemical_potentials_from_elements_at_0_K_eV": {"Mg": -3.19, "In": -1.43}, "in_equilibrium_with": ["the phases into which the crystal would decompose, in its place", "elemental Te", "solid In₂S₃ from the Materials Project", "solid Bi₂Te₂S from the Materials Project", "solid BiInS₃ (structure by analogy)", "solid MgIn₂S₄ from the Materials Project"]}, "unpaired_electrons": {"+1": 0, "0": 1, "-1": 0}}, "structure": {"cell": {"a": 6.748, "b": 5.321, "c": 7.947, "beta": 96.66}, "sites": [["Bi", "2e", 0.2416, 0.25, 0.4084], ["In", "2e", 0.1172, 0.25, 0.8619], ["Te", "2e", 0.4946, 0.25, 0.7628], ["S", "2e", 0.9015, 0.25, 0.5711], ["S", "2e", 0.9453, 0.25, 0.1215]], "relaxed_in": "r²SCAN+rVV10", "starting_structure": "a calculated one from the Alexandria database"}, "ground_state": {"method": "r²SCAN+rVV10", "program": "our DFT code", "energy_above_hull_meV_per_atom": 110, "magnetic_order": "none"}, "notes_on_the_results": {"notes": ["Aligned by the mean electrostatic potential, HSE06's valence-band top lies 0.21 eV below r²SCAN+rVV10's, and its conduction-band bottom 0.12 eV above r²SCAN+rVV10's, whose gap is 1.27 eV with the supercell's settings. These values leave out spin–orbit coupling, which narrows the ground state's gap by 0.12 eV. Unless it is said below, a deep level stays put while those edges move, so its depth changes by that edge's shift.", "At the level (0/−1) the hole is localised on a single Te (one with 3 Bi and 1 Mg neighbours). Its energy is taken from the orbital that it empties, in the distorted cell with that orbital filled, since r²SCAN would spread it out, and moves with the valence-band top from r²SCAN to HSE06. In our tests holes that spread this far over their neighbours came out 0.2 to 0.3 eV too deep in a cell of the usual size. So this acceptor may really be shallow.", "At a charge of −1, it has 4 S at 2.44 to 2.64 Å and 1 Te at 2.83 Å, where In had 4 S at 2.48 to 2.70 Å and 1 Te at 2.75 Å. At a charge of +1, it has 4 S at 2.40 to 2.80 Å and 1 Te at 2.76 Å, where In had 4 S at 2.48 to 2.70 Å and 1 Te at 2.75 Å, and lies 0.5 Å off the site, and one S atom has moved 0.8 Å off its site, and two S have formed a bond of 2.11 Å. At a charge of 0 the defect has the localised hole. 53% of its orbital is on one Te, with 7% on one S nearby. The Te's bond to Mg, of 2.83 Å, lengthens by 0.03 Å, and its 3 bonds to Bi, of 3.04 to 3.47 Å, change by between −0.16 and +0.83 Å. The Te moves 0.60 Å relative to those neighbours.", "These energies put the crystal 110 meV per atom above its competing phases of other formulas, so it is taken as level with them, which narrows the chemical potentials' range or fixes them.", "The following capture's numbers are only for information, and aren't settled, since the carrier is loosely trapped, and in GaN such a one's emission came out 0.8 eV too low. At a charge of 0 the defect can capture an electron from the conduction-band bottom, which frees 1.38 eV. The atoms then move, by 9.5 amu^½ Å in mass-weighted distance, and give 0.46 eV to phonons, so the emission peaks at 0.92 eV. Of that relaxation, 0.11 eV is the correction for the cell's size, mostly for the ions' polarisation beyond it. The motion and its forces are only those within the cell. By the forces that set off that motion, the phonons' mean energy is 16 meV, and so the Huang–Rhys factor is 29. That makes the band 0.20 eV wide at half its height in the cold, and 0.37 eV at 300 K. The two states' parabolas cross 0.46 eV up, which is the classical barrier to capture without light. Any error in HSE06's gap passes into these energies.", "With the Fermi level less than 0.18 eV below the conduction-band bottom its energy is below zero, so it would form until it had pushed the Fermi level back. No growth is in equilibrium with so unstable a crystal. Its own atoms' chemical potentials are on average 0.11 eV higher than those that are used, and one element's may be many times that, which would shift the formation energies, but not the levels.", "The charge 0 is stable by only 0.06 eV, which is within this method's error, so it may not be stable at all. This Mg has no valence electron left to give once the defect's charge is −1, so at +1 the further holes are on the host's atoms. Only the nearest neighbours are listed, so longer bonds may be left out.", "The remaining notes are on the crystal's structure and ground state.", "Spin–orbit coupling narrows the gap in r²SCAN+rVV10 little, if at all. In our tests on such compounds of Pb, Bi or Po, that gap was typically 20 to 30% narrower than HSE06's, which may itself be too wide."]}, "run_times": {"this_property": ["Our DFT code, r²SCAN single point, 2 runs (10 atoms): 6 s (36 k-points) and 17 s (150 k-points) on 4 vCPUs (AMD EPYC).", "Our DFT code, r²SCAN single point with band energies (10 atoms, 36 k-points, bands at 97 k-points): 9 s on 16 vCPUs (AMD EPYC).", "Our DFT code, r²SCAN single point with band energies, 4 runs (10 atoms): from 9 s (36 k-points, bands at 10 k-points) to 22 s (36 k-points, bands at 67 k-points) on 4 vCPUs, summing to 55 s.", "Our DFT code, HSE06 single point with band energies (10 atoms, 75 k-points, bands at 9 k-points): 6.4 min on 16 vCPUs (AMD EPYC).", "Our DFT code, r²SCAN DFPT Γ-point phonons, permittivity and Born charges with their ground state (10 atoms, 60 k-points, 280-point k-mesh for the density and further k-points of its own for the field's response): 98 s on 16 vCPUs (AMD EPYC).", "Our DFT code, r²SCAN DFPT Γ-point phonons with their ground state (10 atoms, 210 k-points): 56 s on 16 vCPUs (AMD EPYC).", "pydefect, finite-size charge corrections, 11 runs: 2 to 5 s each on 4 vCPUs (AMD EPYC), summing to 29 s.", "Its runs, timed or not, include those on the perfect crystal, and any on an element, but not those behind its hull of competing phases."]}}